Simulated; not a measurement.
{"formula": "Na3AlSe3", "space_group": "P2_1/c", "property": "electric field gradients and quadrupole couplings", "method": {"name": "r²SCAN+rVV10", "program": "dft", "known_error": "In our tests on 74 crystals, 83 quadrupole couplings of various elements lay typically 10% from the measured ones, and within 25% four times in five, though small ones can be far off."}, "notes": ["The gradients are for atoms at rest. Vzz is the tensor's principal value of largest size. A coupling is the size of eQVzz/h, for the isotope's tabulated quadrupole moment Q (Stone, IAEA, INDC(NDS)-0833, 2021). A site's number counts its element's sites in the structure's order.", "The remaining notes are on the crystal's structure and ground state.", "The gap in r²SCAN+rVV10 is typically 20 to 30% too narrow, by our tests."], "structure": {"cell": {"a": 7.42, "b": 7.12, "c": 14.982, "beta": 119.03}, "sites": [["Na", "4e", 0.0611, 0.0267, 0.2843], ["Na", "4e", 0.2735, 0.5068, 0.6108], ["Na", "4e", 0.3102, 0.0071, 0.5985], ["Al", "4e", 0.3357, 0.6392, 0.4185], ["Se", "4e", 0.0469, 0.7457, 0.9255], ["Se", "4e", 0.3442, 0.7364, 0.2711], ["Se", "4e", 0.3489, 0.2037, 0.9283]], "relaxed_in": "r²SCAN+rVV10", "starting_structure": "a measured one from the Crystallography Open Database"}, "values": {"sites": {"Na1": {"Vzz_1e21_V_per_m2": 0.64, "asymmetry": 0.31, "isotope": "23Na", "quadrupole_coupling_size_MHz": 1.6, "highest_NQR_line_MHz": 0.814}, "Na2": {"Vzz_1e21_V_per_m2": 0.43, "asymmetry": 0.67, "isotope": "23Na", "quadrupole_coupling_size_MHz": 1.08, "highest_NQR_line_MHz": 0.578}, "Na3": {"Vzz_1e21_V_per_m2": -0.84, "asymmetry": 0.41, "isotope": "23Na", "quadrupole_coupling_size_MHz": 2.12, "highest_NQR_line_MHz": 1.09}, "Al": {"Vzz_1e21_V_per_m2": 1.47, "asymmetry": 0.66, "Vzz_axis": "at 81° to its shortest bond (to Se)", "isotope": "27Al", "quadrupole_coupling_size_MHz": 5.22, "highest_NQR_line_MHz": 1.46}, "Se1": {"Vzz_1e21_V_per_m2": 13.1, "asymmetry": 0.3}, "Se2": {"Vzz_1e21_V_per_m2": 12.5, "asymmetry": 0.1}, "Se3": {"Vzz_1e21_V_per_m2": -13.3, "asymmetry": 0.27}}}, "ground_state": {"method": "r²SCAN+rVV10", "program": "dft", "energy_above_hull_meV_per_atom": 0, "magnetic_order": "none"}, "notes_on_the_results": {"notes": ["By Löwdin's projections, Al's p orbital along the axis of Vzz holds 0.59 electrons, and the two across it 0.62 each on average. These counts move charge from anions to cations, so they compare only between sites with like neighbours, and to about 0.03 electron. In our tests an imbalance of under 0.2 electron followed the gradient poorly."]}, "run_times": {"this_property": ["r²SCAN+rVV10 single point with electric field gradients (28 atoms, 60 k-points): 22 s on 16 vCPUs (AMD EPYC).", "r²SCAN+rVV10 single point (28 atoms, 60 k-points): 35 s on 16 vCPUs (AMD EPYC).", "Together these used 15 vCPU-minutes."]}}